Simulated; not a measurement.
{"formula": "Sr2LaPt", "space_group": "P4/nmm", "property": "Bader charges", "method": {"name": "r²SCAN, with Bader's analysis of the density", "program": "our DFT code", "known_error": "In our tests on over 100 crystals, our DFT code's and VASP's mean charges of an element differed by 0.01 e in the median, and by about 0.3 e at most, in perchlorates, where our DFT code's match a calculation with all the electrons."}, "notes": ["Sites are numbered by element in the order of the structure's list, and are given only where an element's atoms differ by 0.05 e or more.", "A Bader charge is not an oxidation state: in a salt it's usually smaller, and in an alloy it also counts how the atoms share the space.", "Our own script averages the atoms' charges, and gives any maximum of the density on a bond between two like atoms of a non-metal or metalloid to those atoms.", "Electrons between the atoms, as in an electride, count as an atom's unless the density has a maximum there.", "The values leave out spin–orbit coupling."], "values": {"mean_charges_e": {"Sr": 0.21, "La": 1.43, "Pt": -1.85}, "charges_of_unlike_sites_e": {"Sr1": -0.14, "Sr2": 0.57}, "mean_basin_volumes_Å3": {"Sr": 51.4, "La": 25.6, "Pt": 37.7}}, "structure": {"origin_choice": 2, "cell": {"a": 4.224, "c": 18.621}, "sites": [["Sr", "2c", 0.25, 0.25, 0.0845], ["Sr", "2c", 0.25, 0.25, 0.7454], ["La", "2c", 0.25, 0.25, 0.4244], ["Pt", "2c", 0.25, 0.25, 0.5837]], "relaxed_in": "r²SCAN", "starting_structure": "a calculated one from the Alexandria database"}, "ground_state": {"method": "r²SCAN", "program": "our DFT code", "energy_above_hull_meV_per_atom": 10, "magnetic_order": "none"}, "run_times": {"this_property": ["Our DFT code, r²SCAN single point with Bader charges (8 atoms, 288 k-points): 32 s on 4 vCPUs (AMD EPYC)."]}}